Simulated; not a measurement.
{"formula": "Ni5SnS", "space_group": "P4/mmm", "property": "relaxed structure and formation energy", "method": {"name": "r²SCAN", "program": "dft", "known_error": "On magnetic metals in our tests, it missed measured formation enthalpies by 0.08 eV per atom and volumes by 2% on average. Its competing phases and elements may have used one too. Put on one zero, their energies agreed within 0.13 meV per atom in nine of ten, but about one magnetic run in fifty ended in another state."}, "notes": ["A learned potential took the relaxation's first steps, and DFT finished it. No distortion of lower symmetry was looked for, except any that an order of spins or orbitals brings, so the crystal may be unstable against one.", "The values with spin–orbit coupling rest on a further run, with no atom moved and the spins started along c. All the others leave it out.", "The hull is built from a list of measured and predicted phases of these elements, in the same method. Most of those were relaxed by a learned potential and then loosely by DFT, which in a few left the potential's cell as it was.", "In our tests the cohesive energies of 22 transition metals missed by 0.4 eV per atom on average, and a compound carries its elements' errors in proportion.", "The states at the Fermi level are averaged over about 0.1 eV.", "A label such as Ni1 counts that element's sites, in the structure's order.", "Our list of phases has no other structure of this formula, so none was compared."], "caution": "Some of these results are doubtful; see the notes after them.", "structure": {"cell": {"a": 3.681, "c": 6.309}, "sites": [["Ni", "1a", 0, 0, 0], ["Ni", "4i", 0, 0.5, 0.2974], ["Sn", "1c", 0.5, 0.5, 0], ["S", "1b", 0, 0, 0.5]], "relaxed_in": "r²SCAN", "before_relaxation": {"source": "a calculated one from the Alexandria database", "space_group": "P4/mmm", "cell": {"a": 3.718, "c": 6.378}, "sites": [["Ni", "1a", 0, 0, 0], ["Ni", "4i", 0, 0.5, 0.2991], ["Sn", "1c", 0.5, 0.5, 0], ["S", "1b", 0, 0, 0.5]]}}, "values": {"formation_energy_eV_per_atom": -0.193, "energy_above_hull_meV_per_atom": 38, "cohesive_energy_eV_per_atom": 4.4, "band_gap_eV": 0.0, "states_at_fermi_level_per_eV_per_atom": 0.63, "unenhanced_sommerfeld_coefficient_mJ_per_K2_per_mol_of_atoms": 1.49, "density_g_per_cm3": 8.63, "volume_Å3_per_atom": 12.21, "magnetic_order": "ferromagnetic", "kind_of_order_is_decided_in_this_method": false, "net_moment_μB_per_formula_unit": 0.73, "formation_energy_with_spin_orbit_eV_per_atom": -0.192, "band_gap_with_spin_orbit_eV": 0.0, "states_at_fermi_level_with_spin_orbit_per_eV_per_atom": 0.64, "dimensions_of_bonding": 3, "is_polar": false, "nearest_neighbours_Å": {"Ni–S": 2.24, "Ni–Sn": 2.6}, "neighbours": {"Ni1": "4 Sn at 2.60 Å and 8 Ni at 2.63 Å [cuboctahedron]", "Ni2": "2 S at 2.24 Å (110° apart), 7 Ni (1 at 2.56, 4 at 2.60 and 2 at 2.63 Å) and 2 Sn at 2.63 Å", "Sn": "12 Ni (4 at 2.60 and 8 at 2.63 Å) [cuboctahedron]", "S": "8 Ni at 2.24 Å [SNi₈ cube]"}, "shortest_distances_of_other_pairs_Å": {"Sn–Sn": 3.68}, "lowest_mixture_of_other_formulas": [{"formula": "Ni3S2", "space_group": "R32", "share_of_atoms": 0.357, "formation_energy_eV_per_atom": -0.432, "structure_is_from": "the Materials Project"}, {"formula": "Ni3Sn2", "space_group": "Pnma", "share_of_atoms": 0.357, "formation_energy_eV_per_atom": -0.215, "structure_is_from": "the Materials Project"}, {"formula": "Ni", "share_of_atoms": 0.286}], "energy_above_that_mixture_meV_per_atom": 38}, "notes_on_the_results": {"notes": ["The formation energy is relative to ferromagnetic fcc Ni, grey Sn and orthorhombic S₈.", "The relaxed crystal is itself among the listed phases, one from Alexandria.", "The magnetic order is undecided, since the lowest states are too close to rank with confidence. DFT often gives a metal weak moments that the real one lacks, so this one's may not be real."]}, "run_times": {"relaxation_and_ground_state": ["The learned potential PET-OMat, first guess at the structure, which DFT may not use (7 atoms): 7 s on 4 vCPUs (Intel Xeon).", "r²SCAN single point, 20 runs: from 6 s (7 atoms, 100 k-points, spin-polarised) to 45 s (14 atoms, 192 k-points, spin-polarised, light settings) on 4 vCPUs (AMD EPYC), summing to 8.2 min.", "r²SCAN single point (14 atoms, 512 k-points, spin-polarised): 46 s on 16 vCPUs (AMD EPYC).", "r²SCAN relaxation, 5 runs: from 11 s (7 atoms, 1,024 k-points, spin-polarised, 4 steps) to 34 s (14 atoms, 512 k-points, spin-polarised, 4 steps) on 16 vCPUs (AMD EPYC), summing to 83 s.", "r²SCAN single point with band energies (7 atoms, 1,024 k-points, bands at 233 k-points, spin-polarised): 16 s on 16 vCPUs (AMD EPYC).", "r²SCAN single point with density of states (7 atoms, 216 k-points, 1,728-point k-mesh for the density of states, spin-polarised): 19 s on 4 vCPUs (AMD EPYC).", "r²SCAN+SOC single point with density of states (7 atoms, 216 k-points, 1,728-point k-mesh for the density of states): 68 s on 16 vCPUs (AMD EPYC).", "Together these used 92 vCPU-minutes."]}}